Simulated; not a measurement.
{"formula": "Ti2Si", "space_group": "P-62m", "property": "Raman spectrum", "method": {"name": "harmonic modes at Γ, from force constants by perturbation theory in r²SCAN", "program": "The DFT code, with our own scripts for the modes and their symmetries", "known_error": "In our tests on 8 metals, half of 23 measured Raman lines were met within 2.1%, but three were 13 to 15% off."}, "notes": ["Only a few kinds of bond are examined in naming a mode's motion, so it may also stretch others.", "The lines' areas aren't calculated.", "The k-points can move a metal's low modes far: in our tests a denser mesh raised one by half in one metal, and made a large imaginary one real in another."], "caution": "Some of these results are doubtful; see the notes after them.", "values": {"lines_allowed_by_symmetry": 10, "strongest_line_cm-1": null, "strongest_line_percent_of_area": null, "strongest_line_efficiency_1e-9_per_cm_per_sr": null, "total_efficiency_1e-9_per_cm_per_sr": null, "lines": [{"frequency_cm-1": 165, "symmetry": "E′", "kinetic_energy_and_motion": "Ti 64%, Si 36%"}, {"frequency_cm-1": 215, "symmetry": "E′", "kinetic_energy_and_motion": "Ti 90%"}, {"frequency_cm-1": 224, "symmetry": "A1′", "kinetic_energy_and_motion": "Ti 100%"}, {"frequency_cm-1": 236, "symmetry": "E″", "kinetic_energy_and_motion": "Ti 100%"}, {"frequency_cm-1": 260, "symmetry": "E″", "kinetic_energy_and_motion": "Ti 100%"}, {"frequency_cm-1": 272, "symmetry": "E′", "kinetic_energy_and_motion": "Ti 94%"}, {"frequency_cm-1": 292, "symmetry": "A1′", "kinetic_energy_and_motion": "Ti 100%"}, {"frequency_cm-1": 358, "symmetry": "E′", "kinetic_energy_and_motion": "Si 89%; stretches Ti–Si"}, {"frequency_cm-1": 379, "symmetry": "E′", "kinetic_energy_and_motion": "Si 76%, Ti 24%; stretches Ti–Si"}, {"frequency_cm-1": 414, "symmetry": "E′", "kinetic_energy_and_motion": "Si 60%, Ti 40%; stretches Ti–Si"}], "optical_modes_by_where_symmetry_allows_them": {"Raman": "2A1′ + 2E″", "infrared": "3A2″", "Raman and infrared": "6E′", "neither Raman nor infrared": "A1″ + 2A2′"}}, "structure": {"cell": {"a": 6.861, "c": 3.458}, "sites": [["Ti", "3f", 0.403, 0, 0], ["Ti", "3g", 0.7414, 0, 0.5], ["Si", "1a", 0, 0, 0], ["Si", "2d", "1/3", "2/3", 0.5]], "relaxed_in": "r²SCAN", "starting_structure": "a calculated one from the Open Quantum Materials Database"}, "ground_state": {"method": "r²SCAN", "program": "dft", "energy_above_hull_meV_per_atom": 1, "magnetic_order": "none"}, "notes_on_the_results": {"notes": ["In r²SCAN the crystal has no gap, so any laser would be in resonance.", "A separate calculation of its harmonic spectrum, by frozen waves, found no imaginary mode at its own wavevectors."]}, "run_times": {"this_property": ["r²SCAN DFPT Γ-point phonons with their ground state (9 atoms, 686 k-points): 12 min on 16 vCPUs (Intel Xeon)."]}}